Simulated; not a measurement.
{"formula": "Sr(OH)2·H2O", "space_group": "Pmc2_1", "property": "spin–orbit splittings at the band edges", "method": {"name": "r²SCAN with spin–orbit coupling", "program": "dft", "known_error": "In our tests on 11 semiconductors with no atom heavier than tellurium, r²SCAN's split-off energies were typically 5% under the measured ones (in Carrier and Wei, arXiv:cond-mat/0403409), while its gaps are usually too narrow, and its spin splittings have had only one test against measurement (Sakano et al., arXiv:1205.3005)."}, "notes": ["The bands, and so the gap, were made self-consistent with spin–orbit coupling, with no atom moved.", "Coordinates of k are in the reciprocal axes of the conventional cell.", "The remaining notes are on the crystal's structure and ground state.", "The gap in r²SCAN+rVV10 is typically 20 to 30% too narrow, by our tests."], "caution": "The crystal's structure or ground state is in some doubt; see the notes after the results.", "structure": {"cell": {"a": 3.646, "b": 6.117, "c": 6.578}, "sites": [["Sr", "2a", 0, 0.1317, 0], ["O", "2a", 0, 0.2837, 0.3767], ["O", "2b", 0.5, 0.0632, 0.7162], ["O", "2b", 0.5, 0.4426, 0.011], ["H", "2b", 0.5, 0.2029, 0.648], ["H", "2b", 0.5, 0.4696, 0.1556], ["H", "4c", 0.2091, 0.3766, 0.4245]], "relaxed_in": "r²SCAN+rVV10", "starting_structure": "a calculated one from the Materials Project"}, "values": {"r²SCAN_gap_without_the_coupling_eV": 5.11, "r²SCAN_gap_with_the_coupling_eV": 5.1, "valence_top_at": "zone-boundary point k = (0, 0.5, 0)", "conduction_bottom_at": "Γ", "valence_spin_splitting_meV": 0, "valence_spin_splitting_coefficient_α_eV_Å": "under 0.05", "conduction_spin_splitting_meV": 0, "conduction_spin_splitting_coefficient_α_eV_Å": "under 0.05"}, "ground_state": {"method": "r²SCAN+rVV10", "program": "dft", "energy_above_hull_meV_per_atom": 0, "magnetic_order": "none"}, "notes_on_the_results": {"notes": ["Without the coupling, neither edge is a threefold level that lies clear of the other bands, so no split-off energy is given.", "Spins at the valence edge: the band's two branches lie within 1 meV of each other. Near the zone-boundary point k = (0, 0.5, 0) they have no splitting that is linear in k, or one with a coefficient under 0.05 eV Å.", "Spins at the conduction edge: the band's two branches lie within 1 meV of each other. Near Γ they have no splitting that is linear in k, or one with a coefficient under 0.05 eV Å.", "The remaining notes are on the crystal's structure and ground state.", "Learned potentials relaxed some other structures of this formula and put them higher, and DFT didn't calculate them, so one may still be lower."]}, "run_times": {"this_property": ["r²SCAN single point, 2 runs (16 atoms): 5 s (60 k-points) and 10 s (240 k-points) on 4 vCPUs (AMD EPYC).", "r²SCAN single point with band energies (16 atoms, 60 k-points, bands at 102 k-points): 7 s on 16 vCPUs (AMD EPYC).", "r²SCAN single point with band energies (16 atoms, 60 k-points, bands at 15 k-points): 5 s on 4 vCPUs (AMD EPYC).", "r²SCAN+SOC single point with band energies (16 atoms, 60 k-points, with a search for the band edges over many further k-points): 19 s on 16 vCPUs (AMD EPYC).", "Together these used 8.3 vCPU-minutes."]}}